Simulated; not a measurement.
{"formula": "YMg5Ir2", "space_group": "Immm", "property": "Mössbauer parameters", "of": {"nucleus": "193Ir"}, "method": {"name": "r²SCAN", "program": "dft", "known_error": "These runs use's own PAW data, which differ from the ground state's."}, "notes": ["Spin–orbit coupling is left out, which can move the gradients at and beside Ir. In our tests it moved some heavy elements' by next to nothing, and Bi's in Bi₂Se₃ by over half."], "values": {"sites": {"Ir": {"isomer_shift_mm_per_s": 1.67, "quadrupole_splitting_mm_per_s": -1.06, "Vzz_1e21_V_per_m2": -6.88, "asymmetry": 0.06, "Vzz_axis": "along b (towards a neighbouring Mg)"}}}, "structure": {"cell": {"a": 4.185, "b": 8.215, "c": 9.491}, "sites": [["Y", "2a", 0, 0, 0], ["Mg", "2d", 0.5, 0, 0.5], ["Mg", "8l", 0, 0.1805, 0.3291], ["Ir", "4j", 0.5, 0, 0.2247]], "relaxed_in": "r²SCAN", "starting_structure": "a calculated one from the Alexandria database"}, "ground_state": {"method": "r²SCAN", "program": "dft", "energy_above_hull_meV_per_atom": 68, "magnetic_order": "none"}, "notes_on_the_results": {"notes": ["The parameters are for atoms at rest. Velocities are for the γ ray of 73 keV. The splitting has the sign of eQVzz, for the ground level's tabulated quadrupole moment Q of +751 mb (Stone, IAEA, INDC(NDS)-0833, 2021).", "By Löwdin's projections in the DFT code, Ir's d orbitals hold 8.72 electrons, and dxy + dx²−y² − (dxz + dyz)/2 − dz² is −0.04, with z along the axis of Vzz. These counts move charge from anions to cations, so they compare only between sites with like neighbours, and to about 0.03 electron. A positive imbalance makes Vzz more positive, but uneven p orbitals, which aren't counted, often outweigh it.", "The isomer shift is against Ir metal, from the density at the nucleus by a straight line that is fitted to the measured shifts of 7 sites. So few sites make the known error itself unsure, and five of them are complex ions, which we calculated in salts of our own choice."]}, "run_times": {"this_property": ["r²SCAN single point with electric field gradients (8 atoms, 2,400 k-points): 2.1 min on 4 vCPUs (Intel Xeon).", "r²SCAN single point with electric field gradients on a coarser k-mesh as a check (8 atoms, 1,152 k-points): 76 s on 4 vCPUs (Intel Xeon).", "r²SCAN single point (8 atoms, 576 k-points): 20 s on 4 vCPUs (AMD EPYC).", "Together these used 15 vCPU-minutes."]}}